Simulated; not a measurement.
{"formula": "BaSrZnS3", "space_group": "Pnma", "property": "lattice thermal conductivity", "of": {"temperature_K": 600}, "method": {"name": "the phonons' Boltzmann equation with three-phonon, four-phonon and isotope scattering, and wave-like tunnelling between branches, on forces from r²SCAN+rVV10", "program": "The DFT code, phono3py 4.13 and FourPhonon 1.3, with our own scripts for the force constants", "known_error": "In our test of r²SCAN near 300 K on 7 crystals with such strongly damped phonons, it was typically a factor of 1.4 from the measured value, and mostly too low."}, "notes": ["Ba and Sr are ordered here on sites with like surroundings, over which a real sample may mix them at random. The conductivity is the ordered model's. Scattering by disorder is left out, so the disordered alloy's may be several times lower, above all where it mixes unlike masses.", "The conductivity is a mean over directions, for the perfect lattice as it is at 0 K, whether or not that survives to this temperature.", "The force constants were fitted to the forces in 58 randomly displaced supercells, with Born charges found by perturbation theory with r²SCAN.", "The strongest bonds set the cubic forces' share, which says little of a loosely held atom.", "The carriers' medians are weighted by the heat that each mode carries, and that of the free path needn't be the product of the other two. These medians follow whichever modes still carry the heat, so more scattering can raise them.", "Branches are counted from the lowest at each wavevector.", "The phonons' mesh has 273 wavevectors, and a listed mode's share of the heat is that of all its equivalent wavevectors together. The modes nearest Γ also stand for the longer waves that the mesh misses, so their shares, and those of the lowest frequencies, depend on the mesh.", "Tunnelling between branches is in the conductivity, and is left out of the shares of the heat and of the medians.", "An element's sites are numbered in the order in which the structure lists them.", "Wavevectors q are in the reciprocal axes of the conventional cell.", "The remaining notes are on the crystal's structure and ground state.", "The gap in r²SCAN+rVV10 is typically 20 to 30% too narrow, by our tests."], "caution": "Some of these results are doubtful; see the notes after them.", "values": {"conductivity_W_per_m_K": 1.3, "conductivity_by_axis_W_per_m_K": {"a": 1.3, "b": 1.6, "c": 1.1}, "isotopically_pure_conductivity_W_per_m_K": 1.3, "conductivity_in_100_nm_grains_W_per_m_K": 1.1, "conductivity_by_axis_within_one_100_nm_grain_W_per_m_K": {"a": 1.0, "b": 1.4, "c": 0.88}, "frequency_below_which_heat_is_carried_in_100_nm_grains_cm-1": {"50%": 51, "90%": 123}, "percent_of_heat_by_the_lowest_three_branches_in_100_nm_grains": 46, "lattice_thermal_diffusivity_mm2_per_s": 0.8, "isochoric_heat_capacity_MJ_per_m3_K": 1.64, "heat_carriers": {"median_free_path_nm": 13, "median_speed_km_per_s": 2.4, "median_lifetime_ps": 5.5, "percent_of_heat_capacity_that_carries_half_the_heat": 0.87}, "frequency_below_which_heat_is_carried_cm-1": {"50%": 45, "90%": 113}, "percent_of_heat_by_frequency_cm-1": {"0 to 20": 8, "20 to 40": 36, "40 to 60": 21, "60 to 80": 15, "80 to 100": 7, "100 to 120": 4, "120 to 140": 3, "140 to 160": 2, "over 160": 4}, "percent_of_heat_by_branch": {"1": 15, "2": 20, "3": 17, "4": 6, "5": 12, "6": 2, "7 to 72": 27}, "modes_that_carry_the_most_heat": [{"branch": 3, "at": "q = (0, 1/13, 0)", "equivalent_wavevectors": 2, "frequency_cm-1": 29, "speed_km_per_s": 4.5, "lifetime_ps": 20, "percent_of_heat": 3.7}, {"branch": 3, "at": "q = (1/7, 0, 0)", "equivalent_wavevectors": 2, "frequency_cm-1": 25, "speed_km_per_s": 4.5, "lifetime_ps": 23, "percent_of_heat": 3.5}, {"branch": 5, "at": "q = (1/7, 0, 1/3)", "equivalent_wavevectors": 4, "frequency_cm-1": 40, "speed_km_per_s": 4.5, "lifetime_ps": 8.9, "percent_of_heat": 2.8}, {"branch": 2, "at": "q = (1/7, 1/13, 0)", "equivalent_wavevectors": 4, "frequency_cm-1": 22, "speed_km_per_s": 2.5, "lifetime_ps": 31, "percent_of_heat": 2.7}, {"branch": 5, "at": "q = (1/7, 1/13, 1/3)", "equivalent_wavevectors": 8, "frequency_cm-1": 47, "speed_km_per_s": 4.0, "lifetime_ps": 5.9, "percent_of_heat": 2.5}, {"branch": 3, "at": "q = (1/7, 1/13, 0)", "equivalent_wavevectors": 4, "frequency_cm-1": 38, "speed_km_per_s": 4.3, "lifetime_ps": 8.5, "percent_of_heat": 2.2}, {"branch": 5, "at": "q = (0, 1/13, 1/3)", "equivalent_wavevectors": 4, "frequency_cm-1": 40, "speed_km_per_s": 4.2, "lifetime_ps": 8.0, "percent_of_heat": 2.2}, {"branch": 2, "at": "q = (0, 0, 1/3)", "equivalent_wavevectors": 2, "frequency_cm-1": 18, "speed_km_per_s": 2.7, "lifetime_ps": 30, "percent_of_heat": 2.2}], "heat_capacity_weighted_anharmonic_linewidth_percent_of_frequency": 4.1, "cubic_forces_at_classical_thermal_displacements_percent_of_harmonic": 27, "four_phonon_percent_of_heat_carrying_phonons_scattering": 9, "tunnelling_percent_of_conductivity": 16}, "structure": {"cell": {"a": 8.599, "b": 4.082, "c": 16.962}, "sites": [["Ba", "4c", 0.2411, 0.25, 0.0429], ["Sr", "4c", 0.078, 0.25, 0.7822], ["Zn", "4c", 0.1342, 0.25, 0.3636], ["S", "4c", 0.1827, 0.25, 0.2285], ["S", "4c", 0.3788, 0.25, 0.4207], ["S", "4c", 0.4981, 0.25, 0.897]], "relaxed_in": "r²SCAN+rVV10", "starting_structure": "a calculated one from the Open Quantum Materials Database"}, "ground_state": {"method": "r²SCAN+rVV10", "program": "dft", "energy_above_hull_meV_per_atom": 8, "magnetic_order": "none"}, "notes_on_the_results": {"notes": ["The conductivity would be 9% higher without four-phonon scattering, and 1% lower in the relaxation-time approximation.", "Our own correction for the longest sound waves, which phono3py's mesh samples poorly, gives 12% of the conductivity.", "The grains' walls are taken to scatter every phonon. The conductivity in grains includes 0.21 W/(m K) of tunnelling, which was calculated again with the walls' scattering added to the modes' widths. The values by axis within one grain include tunnelling.", "Tunnelling isn't calculated again for the mean values without four-phonon scattering and with one isotope of each element, but is held at 0.21 W/(m K).", "By the fitted force constants, the lowest optical mode at Γ is 42 cm⁻¹, moving the atoms mostly along b, with 68% of its kinetic energy on Ba, 18% on S (11% on S2) and 13% on Zn; and the lowest mode of the waves that double the cell, at q = (0, 0, 1/2), is 24 cm⁻¹, moving the atoms mostly along b, with 39% of its kinetic energy on Ba, 24% on S, 21% on Sr and 17% on Zn. Under 40 cm⁻¹ the fit can be off by tens of cm⁻¹, and can hide a weak instability. A mode can be low because its atoms are heavy, so these shares needn't show which atom is held most loosely.", "At 600 K its phonons are strongly damped. Heat then also shifts their frequencies, which is left out, and can change the value by a third or more.", "A separate calculation of its harmonic spectrum, by frozen waves, found no imaginary mode at its own wavevectors."]}, "run_times": {"this_property": ["Drawing of randomly displaced supercells: 2 s on 4 vCPUs (AMD EPYC).", "r²SCAN+rVV10 single point, 62 runs: from 11 s (72 atoms, 4 k-points) to 88 s (120 atoms, 12 k-points) on 16 vCPUs (AMD EPYC), summing to 24 min.", "r²SCAN DFPT permittivity and Born charges with their ground state (24 atoms, 30 k-points, further k-points of its own for the field's response): 57 s on 16 vCPUs (AMD EPYC).", "phono3py and FourPhonon, phonon Boltzmann transport with three-phonon scattering and randomly sampled four-phonon processes, after a fit of force constants to given forces (24 atoms, 273 three-phonon q-points): 9.8 min on 16 vCPUs (Intel Xeon).", "Together these used 9.3 vCPU-hours."]}}